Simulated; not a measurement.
{"formula": "Ca2CoNpO6", "space_group": "P2_1/c", "property": "refractive index and optical absorption", "method": {"name": "r²SCAN+U by independent particles, moved to HSE06's gap, without excitons, local fields, phonons or spin–orbit coupling", "program": "dft", "known_error": "We have no test on magnets, and in our tests on 54 other crystals with direct gaps over 1.2 eV, it missed the refractive index measured below the gap by 3% on average."}, "notes": ["In a magnet one shift for all transitions is crude, and those within an ion's own shell, which colour many such crystals, are missing. With Np, spin–orbit coupling could lower the edge by anything from almost nothing to about 1.2 eV, and no value from this spectrum is corrected for that. If p, d or f levels of Np form a band edge, spin–orbit coupling mixes them, which can brighten a weak or forbidden transition, though not one that parity forbids. r²SCAN+U misplaces the f levels of Np, so the transitions from or to them are unreliable.", "Spin–orbit coupling, which is left out, splits a partly filled f shell, and may change the gap and this spectrum markedly.", "The onsets share the error of HSE06's gap. We have no test on such magnets, and in our tests on four magnetic dioxides of actinides HSE06 missed the measured gap by 0.3 eV on average.", "Coordinates of k are in the reciprocal axes of the conventional cell.", "The remaining notes are on the crystal's structure and ground state.", "A partly filled 5f shell has several states in r²SCAN, and a calculation can end in one that is up to 0.1 eV per atom above the lowest, with another gap and another ranking of the magnetic orders.", "The ground state's moments on neptunium are the spins alone, without the orbital moments that spin–orbit coupling brings. The real moments on neptunium, and their order, may be quite different, or they may vanish.", "r²SCAN puts the filled 5f levels of neptunium too high and the empty ones too low, so the real gap may be much wider than r²SCAN's, as it was by 1.5 to 2 eV in our tests of three dioxides.", "With spin–orbit coupling a gap in r²SCAN+U is usually too narrow, so it needn't be nearer the real one than the gap without.", "r²SCAN+U can choose the wrong magnetic order, or give one to a crystal that really has none."], "structure": {"cell": {"a": 5.55, "b": 5.738, "c": 9.616, "beta": 124.26}, "sites": [["Ca", "4e", 0.2282, 0.057, 0.7462], ["Co", "2a", 0, 0, 0], ["Np", "2d", 0.5, 0, 0.5], ["O", "4e", 0.1491, 0.1988, 0.4481], ["O", "4e", 0.2422, 0.7062, 0.439], ["O", "4e", 0.3617, 0.0417, 0.2528]], "relaxed_in": "r²SCAN+U (U = 2.3 eV on Co)", "starting_structure": "a calculated one from the Alexandria database"}, "values": {"refractive_index_at_long_wavelengths": 2.17, "electronic_permittivity": 4.71, "refractive_index_at_589_nm": 2.26, "refractive_index_at_589_nm_by_polarisation": {"at 7° from c": 2.25, "along b": 2.27, "nearly perpendicular to the bc plane": 2.27}, "birefringence_at_long_wavelengths": 0.022, "birefringence_at_589_nm": 0.025, "abbe_number": 15, "onset_of_direct_absorption_at_1_per_μm_eV": 3.48, "onset_above_band_gap_eV": 0.39, "onset_of_direct_absorption_at_10_per_μm_eV": 3.58, "direct_absorption_at_589_nm_per_μm": 0, "efficiency_of_an_ideal_solar_cell_0.5_μm_thick_by_direct_absorption_percent": 1.4}, "ground_state": {"method": "r²SCAN+U", "program": "dft", "energy_above_hull_meV_per_atom": 7, "magnetic_order": "ferromagnetic"}, "notes_on_the_results": {"notes": ["Every transition is moved up by 1.08 eV, which makes the least direct gap 3.32 eV, as in HSE06. The band gap in HSE06 is 3.09 eV, and without a phonon or the flip of a spin nothing is absorbed between the two.", "The transition across r²SCAN+U's least direct gap, at the zone-boundary point k = (0.5, 0, 0), is forbidden or nearly so: its Kane energy 2|p|²/m is under 0.01 eV. The first transition at that point whose mean Kane energy is 1 eV or more lies 2.87 eV higher.", "The polarisations' onsets lie close together: their spread, from where one reaches 1 per μm to where all do, is 0.03 eV.", "Up to 10 eV, the mean ε₂, smoothed by 0.1 eV, has peaks of 2.7 at 3.8 eV, 4.8 at 4.7 eV, 4.2 at 5.7 eV and 4.0 at 7.0 eV.", "Sunlight (AM1.5G) offers 1.4 mA/cm² above the band gap of 3.09 eV, of which a film 500 nm thick on a mirror, with no reflection at its front, absorbs 0.5 by direct transitions. With only the radiative loss of a perfect absorber with that gap, a film's efficiency would be 1.4%."]}, "run_times": {"this_property": ["HSE06 single point with band energies, 2 runs (20 atoms, 36 k-points, bands at 8 k-points, spin-polarised): 8.4 to 9.9 min each on 16 vCPUs (Intel Xeon).", "PBEsol+U single point, 2 runs (20 atoms, 12 k-points, spin-polarised): 8 to 61 s each on 4 vCPUs (AMD EPYC).", "PBEsol+U search for the lowest filling of the orbitals (20 atoms, 12 k-points, spin-polarised, light settings): 4.0 min on 4 vCPUs (AMD EPYC).", "r²SCAN+U single point with independent-particle optics, 2 runs (20 atoms, 160 k-points, spin-polarised): 2.9 min (1 k-point for the optics, 82 empty bands) and 19 min (111 empty bands, k·p interpolation between the k-points) on 16 vCPUs.", "Together these used 11 vCPU-hours."]}}